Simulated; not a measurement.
{"subject": "β-Ga₂O₃ with I on 1.11% of the O sites (6.3×10²⁰ cm⁻³)", "series": ["Dopants on 1.11% of the O sites of β-Ga₂O₃ (6.3×10²⁰ cm⁻³)", "I on O in β-Ga₂O₃"], "host": {"name": "β-Ga₂O₃", "space_group": "C2/m", "conventional_vectors_ang": {"a": [12.256, 0.0, 0.005], "b": [0.0, 3.04, 0.0], "c": [-1.389, 0.0, 5.641]}, "about": "Its lattice was relaxed beforehand in our DFT code, with r²SCAN.", "conduction_edge_at": "Γ", "valence_edge_at": "a point 0.70 Å⁻¹ from Γ"}, "cell": {"about": "One neutral dopant in a periodic cell with the undoped lattice, so the dopants form an ordered array, all of them substitutional, with no pairs, clusters or compensating defects. It doesn't show whether so much can be dissolved, or how much of it would be active in a real sample. In particular, one neutral dopant can't form a negative DX centre by taking another's electron.", "formula": "Ga60O89I", "nearest_dopants_apart_ang": 12.1, "vectors_ang": [[7.517, 7.599, -5.638], [7.517, -7.599, -5.638], [-10.868, 0.0, -5.646]]}, "structure": {"method": "r²SCAN in VASP 6.6.1 (our patched build), on a k-mesh of 3×3×3, through Γ, with our own optimiser. PBEsol first relaxed 8 starts with no symmetry in a cell of 60 atoms: the dopant on each of the 3 distinct sites, and on the best one or two, with its neighbours moved out or in, with a bond broken in either of two ways, and shaken. r²SCAN then relaxed the lowest few there, each with the symmetry that it nearly had, and the best once more with no symmetry and a bond stretched. The lowest, and up to three others that might be lower at this concentration, were then relaxed in this cell. A form with less symmetry is taken only if it's lower by about 0.03 eV. In r²SCAN, a dopant whose valence differs from the replaced atom's began with a moment, and unless one is given lost it, or was lower without it. A hybrid's own relaxation, which wasn't run, might trap a carrier that this leaves free.", "site": "O 4i, beside 3 Ga (1 of them tetrahedral)", "point_group": "m", "keeps_the_site's_symmetry": true, "dopant's_move_ang": 0.5, "bonds_ang": ["Ga 2.538", "Ga 2.538", "Ga 2.690"], "the_replaced_atom's_bonds_ang": ["Ga 1.836", "Ga 1.945", "Ga 1.945"], "atoms_near_the_dopant_ang": ["I 0.000 0.000 0.000", "Ga -0.768 1.689 1.733", "Ga -0.768 -1.688 1.733", "Ga -1.219 0.000 -2.399", "O 2.224 1.538 -0.882", "O 2.224 -1.538 -0.882", "O 0.566 0.000 -2.884", "O -1.904 1.576 -1.757", "O -1.904 -1.576 -1.757", "O 1.215 1.576 2.297", "O 1.214 -1.576 2.297", "O -0.867 0.000 2.963", "Ga 2.539 1.537 0.946", "Ga 2.539 -1.537 0.945", "O -0.350 3.088 0.413", "O -0.350 -3.088 0.413", "Ga 2.517 0.000 -2.052", "O -2.620 -1.542 1.222", "O -2.620 1.542 1.222", "Ga -0.800 3.020 -1.375", "Ga -0.800 -3.020 -1.375", "Ga -3.595 0.000 0.918", "O 3.516 0.000 1.236", "Ga 1.034 0.000 3.666", "O 0.532 2.999 -2.694", "O 0.532 -2.999 -2.694", "O -4.097 0.000 -0.850"]}, "lattice_strain": {"method": "r²SCAN in VASP 6.6.1 (our patched build): the doped cell's stress, less the undoped cell's and corrected for the plane waves' cutoff and the forces left on its atoms, over the host's stiffness. This is the strain that would free the cell, to first order, averaged over the dopant's orientations. It includes the free carriers' own effect. The bands below are at the undoped lattice, and the gap's further change is the undoped host's under this strain, in r²SCAN.", "known_error": "Against measured lattices, for 17 dopants in Si, Ge, diamond, GaAs, GaSb and two oxides, the median error in the strain over the dopants' density was 0.25 Å³, or 9%, with every sign right, which passed our check. In those oxides, Nb's in SrTiO₃ was 1% too large, and Sn's in In₂O₃ 37% too small. It has no layered host.", "mean_linear_strain_percent": 0.543, "by_axis_percent": {"along a": 0.52, "along b": 0.373, "normal to a and b": 0.736}, "linear_strain_over_the_dopants'_density_ang3": 8.56, "gap's_further_change_eV": -0.132}, "bands": {"method": "Each method is a self-consistent run in VASP 6.6.1 (our patched build) on the structure above, with a Gaussian smearing of 0.08 eV and no spin–orbit coupling. Our own script unfolds its orbitals by projecting them on the host's Bloch states. A doped cell's band edge is where most of the weight of the host's edge state has gone, so the dopant's own states may lie in the gap beyond it. Where the dopant splits degenerate states, an edge or valley is the mean of those that fold onto one k-point of the cell. Changes are from the same cell with no dopant, and an edge's own shift is against the mean potential at the cores of the host's atoms beyond the dopant's neighbours. A share on an atom is that of the weight within all the atoms' spheres. Carriers count as free where over half of their orbital (or 35%, if that gives a whole number of them) lies on the host's few states nearest the edge, or nearly all on its nearest dozen, and the edge itself holds some. Two filled orbitals that share one such state evenly count as one. The plane waves reach 430 eV, with the PAW files Ga_d_GW, I_GW and O_GW. The undoped host's Fermi surface for that many carriers comes from fine k-meshes of its primitive cell, in the same method, at 0 K, and gives the rigid bands' values. The unfolded band's shift and slope at one pair of k-points then give the values with the dopant, and those with the same carriers in a uniform background in its place. Those points lie away from the array's Bragg planes, on HSE06's surface for the nearest of 0.5, 1, 2 or 3 carriers in the cell. An ordered array also slows an orbital just by mixing in the host's states that it folds nearby, as a random alloy wouldn't. So the slope is divided by that which the same mixture of up to 14 of the nearest would have in the rigid bands. The Fermi level and the edges keep the array's repulsion between those states, except among nearly level ones, whose mean is taken. The optical mass is ne²/ε₀ωp², with ωp unscreened, so a measured plasma edge lies lower by about √ε∞. It has no enhancement by phonons. None of these functionals has the carriers' dynamical screening, which narrows a real doped crystal's gap, and only the hybrid has part of their exchange. The absorption edge is the lowest vertical transition that the carriers don't block, whether or not it's allowed, with no excitons or band tails. The band that holds no carriers is taken to shift as its edge does. The array folds host states near the conduction edge onto each other, and the dopant's self-consistent potential mixes them. The scattering potential is the root-mean-square matrix element between those that first become nearly level, about 0.92 eV from the edge and 0.56 Å⁻¹ apart, times the cell's volume. Where a second band is nearly level at the same wavevector, the mean includes the element with it too, which may be zero by symmetry. In the Born approximation the rate of scattering between them goes as its square. It isn't a mobility, and says nothing of scattering between other states. It's left out where the dopant mixes them strongly with further levels. Levels are from the doped cell's valence edge, and their ranges are over the k-points that were run. The dopant's own are the states with over a quarter of their weight on it, within the energies that were looked at.", "known_error": "The masses missed our check against measured plasma energies: for 10 pairs of host and dopant, HSE06's median error was 32%, and the meta-GGAs' 19 to 34%. In HSE06, Mo in In₂O₃ got no mass, and counts as a miss. P in Ge was within 1%, Sn in In₂O₃ about 10% too light, C in GaAs 45% too heavy, and Nb in SrTiO₃ 65% too light. Two labs' masses for Al in ZnO themselves differ by a factor of 1.8. The rise of the absorption edge, or of the Fermi level over the valence edge, missed our check: for 10 donors in oxides and GaN, HSE06's was always above the measured one, by a median of 0.24 eV, or 82%, and the meta-GGAs' by 0.23 to 0.29 eV. It had the right order in 39 of the 41 pairs of one lab's samples that differ by over 0.05 eV. The gap's narrowing by carriers missed our check: for Si in β-Ga₂O₃ and Zn in GaAs, HSE06 gave only about 12% of that inferred from measurements, and the meta-GGAs about 5%. In our tests on F in ZnO and Al in Si, a cutoff of 620 eV with finer grids moved the meta-GGAs' change of gap, Fermi level and mass by at most 1%. For Al in 54 atoms of Si, a finer k-mesh moved HSE06's by 3%, 1% and under 1%. The array's shape matters. For 147 dopants in two shapes of cell, scaled to one concentration, r²SCAN's change of gap differed by a median of 0.012 eV (28% of it), and for one in ten by over 0.04 eV, or more than its own size. Between two shapes of cell, for 120 donors and acceptors in r²SCAN, the dopant's effect on the Fermi level differed by a median of 0.006 eV (2% of its depth), and for one in ten by over 0.04 eV (9%). Its effect on the mass differed by under 4% of the mass for nine in ten.", "r²SCAN, a meta-GGA": {"k_mesh": "3×3×3, through Γ", "spin": "It was run without spin.", "outcome": "Each dopant gives 1 free electron to the host's conduction band, or 6.3×10²⁰ cm⁻³.", "undoped_gap_eV": 2.964, "gap_change_eV": 0.066, "conduction_edge": {"shift_eV": 0.019, "weight_kept_percent": 96, "on_the_dopant_percent": 0.7}, "valence_edge": {"shift_eV": -0.047, "weight_kept_percent": 83, "on_the_dopant_percent": 0.5, "split_between": [{"shift_eV": -0.136, "weight_percent": 13}, {"shift_eV": -0.025, "weight_percent": 69}, {"shift_eV": 0.582, "weight_percent": 11}]}, "free_electrons": {"with_the_dopant": {"fermi_level_above_the_conduction_edge_eV": 0.835, "fermi_level_above_the_valence_edge_eV": 3.866, "absorption_edge's_rise_eV": 0.903, "optical_mass_in_electron_masses": 0.39, "unscreened_plasma_energy_eV": 1.5}, "undoped_in_a_uniform_background": {"gap_change_eV": -0.008, "fermi_level_above_the_conduction_edge_eV": 0.84, "absorption_edge's_rise_eV": 0.834, "optical_mass_in_electron_masses": 0.389, "unscreened_plasma_energy_eV": 1.5}, "undoped_with_rigid_bands": {"fermi_level_above_the_conduction_edge_eV": 0.838, "absorption_edge's_rise_eV": 0.839, "optical_mass_in_electron_masses": 0.39, "optical_mass_by_axis": {"along a": 0.397, "along b": 0.39, "normal to a and b": 0.381}, "unscreened_plasma_energy_eV": 1.5, "states_at_the_fermi_level_per_eV_cm3": 1.4e+21}, "rigid_bands'_change_with_spin_orbit_coupling": {"fermi_level's_depth_eV": 0.0, "optical_mass_percent": 0}}, "band_at_the_fermi_surface": {"slope_over_the_undoped_band's": 1.0, "with_only_the_seven_nearest_put_down_to_the_array": 0.99, "with_the_array's_own_slowing": 0.99, "weight_kept_percent": 95, "on_the_dopant_percent": 0.9, "mostly_in_its_shell": "p", "on_the_replaced_atom_when_undoped_percent": 0.6}, "scattering_potential_for_electrons_eV_ang3": 80.0, "impurity_bands_in_the_gap": [{"mean_eV": 0.29, "range_eV": [0.2, 0.38], "filled_percent": 100, "on_the_dopant_percent": 31, "on_its_neighbours_percent": 4, "can_hold_electrons": 4}, {"mean_eV": 0.63, "range_eV": [0.59, 0.64], "filled_percent": 100, "on_the_dopant_percent": 39, "on_its_neighbours_percent": 2, "can_hold_electrons": 2}], "dopant's_own_levels": [{"shell": "p", "lies": "in the gap", "mean_eV": 0.42, "range_eV": [0.2, 0.64], "filled_percent": 100, "on_the_dopant_percent": 34}], "energies_looked_at_eV": [-1.2, 6.5]}, "TASK, a meta-GGA made for band gaps": {"k_mesh": "3×3×3, through Γ", "spin": "It was run without spin.", "outcome": "Each dopant gives 1 free electron to the host's conduction band, or 6.3×10²⁰ cm⁻³.", "undoped_gap_eV": 4.06, "gap_change_eV": 0.036, "conduction_edge": {"shift_eV": -0.011, "weight_kept_percent": 96, "on_the_dopant_percent": 0.7}, "valence_edge": {"shift_eV": -0.047, "weight_kept_percent": 84, "on_the_dopant_percent": 0.5, "split_between": [{"shift_eV": -0.135, "weight_percent": 13}, {"shift_eV": -0.026, "weight_percent": 70}, {"shift_eV": 0.66, "weight_percent": 10}]}, "free_electrons": {"with_the_dopant": {"fermi_level_above_the_conduction_edge_eV": 0.771, "fermi_level_above_the_valence_edge_eV": 4.867, "absorption_edge's_rise_eV": 0.809, "optical_mass_in_electron_masses": 0.406, "unscreened_plasma_energy_eV": 1.47}, "undoped_in_a_uniform_background": {"gap_change_eV": -0.024, "fermi_level_above_the_conduction_edge_eV": 0.776, "absorption_edge's_rise_eV": 0.755, "optical_mass_in_electron_masses": 0.405, "unscreened_plasma_energy_eV": 1.47}, "undoped_with_rigid_bands": {"fermi_level_above_the_conduction_edge_eV": 0.773, "absorption_edge's_rise_eV": 0.775, "optical_mass_in_electron_masses": 0.406, "optical_mass_by_axis": {"along a": 0.42, "along b": 0.403, "normal to a and b": 0.395}, "unscreened_plasma_energy_eV": 1.47, "states_at_the_fermi_level_per_eV_cm3": 1.4e+21}}, "band_at_the_fermi_surface": {"slope_over_the_undoped_band's": 1.0, "with_only_the_seven_nearest_put_down_to_the_array": 1.0, "with_the_array's_own_slowing": 0.98, "weight_kept_percent": 94, "on_the_dopant_percent": 0.8, "mostly_in_its_shell": "p", "on_the_replaced_atom_when_undoped_percent": 0.5}, "scattering_potential_for_electrons_eV_ang3": 98.0, "impurity_bands_in_the_gap": [{"mean_eV": 0.35, "range_eV": [0.26, 0.44], "filled_percent": 100, "on_the_dopant_percent": 32, "on_its_neighbours_percent": 4, "can_hold_electrons": 4}, {"mean_eV": 0.7, "range_eV": [0.67, 0.72], "filled_percent": 100, "on_the_dopant_percent": 39, "on_its_neighbours_percent": 2, "can_hold_electrons": 2}], "dopant's_own_levels": [{"shell": "p", "lies": "in the gap", "mean_eV": 0.49, "range_eV": [0.26, 0.72], "filled_percent": 100, "on_the_dopant_percent": 35}], "energies_looked_at_eV": [-1.2, 7.6]}, "LAK, a meta-GGA made for gaps and bonding": {"k_mesh": "3×3×3, through Γ", "spin": "It was run without spin.", "outcome": "Each dopant gives 1 free electron to the host's conduction band, or 6.3×10²⁰ cm⁻³.", "undoped_gap_eV": 3.245, "gap_change_eV": 0.073, "conduction_edge": {"shift_eV": 0.026, "weight_kept_percent": 96, "on_the_dopant_percent": 0.7}, "valence_edge": {"shift_eV": -0.047, "weight_kept_percent": 83, "on_the_dopant_percent": 0.6, "split_between": [{"shift_eV": -0.134, "weight_percent": 13}, {"shift_eV": -0.026, "weight_percent": 69}, {"shift_eV": 0.588, "weight_percent": 10}]}, "free_electrons": {"with_the_dopant": {"fermi_level_above_the_conduction_edge_eV": 0.814, "fermi_level_above_the_valence_edge_eV": 4.133, "absorption_edge's_rise_eV": 0.888, "optical_mass_in_electron_masses": 0.394, "unscreened_plasma_energy_eV": 1.49}, "undoped_in_a_uniform_background": {"gap_change_eV": -0.003, "fermi_level_above_the_conduction_edge_eV": 0.82, "absorption_edge's_rise_eV": 0.818, "optical_mass_in_electron_masses": 0.392, "unscreened_plasma_energy_eV": 1.49}, "undoped_with_rigid_bands": {"fermi_level_above_the_conduction_edge_eV": 0.82, "absorption_edge's_rise_eV": 0.82, "optical_mass_in_electron_masses": 0.393, "optical_mass_by_axis": {"along a": 0.4, "along b": 0.393, "normal to a and b": 0.385}, "unscreened_plasma_energy_eV": 1.49, "states_at_the_fermi_level_per_eV_cm3": 1.4e+21}}, "band_at_the_fermi_surface": {"slope_over_the_undoped_band's": 1.0, "with_only_the_seven_nearest_put_down_to_the_array": 0.99, "with_the_array's_own_slowing": 0.98, "weight_kept_percent": 94, "on_the_dopant_percent": 0.9, "mostly_in_its_shell": "p", "on_the_replaced_atom_when_undoped_percent": 0.5}, "scattering_potential_for_electrons_eV_ang3": 80.0, "impurity_bands_in_the_gap": [{"mean_eV": 0.3, "range_eV": [0.21, 0.38], "filled_percent": 100, "on_the_dopant_percent": 31, "on_its_neighbours_percent": 4, "can_hold_electrons": 4}, {"mean_eV": 0.63, "range_eV": [0.6, 0.65], "filled_percent": 100, "on_the_dopant_percent": 39, "on_its_neighbours_percent": 2, "can_hold_electrons": 2}], "dopant's_own_levels": [{"shell": "p", "lies": "in the gap", "mean_eV": 0.43, "range_eV": [0.21, 0.65], "filled_percent": 100, "on_the_dopant_percent": 34}], "energies_looked_at_eV": [-1.2, 6.8]}, "no_result": {"HSE06": "It wasn't run in this cell."}, "agreement": "The methods agree on the number of free carriers. At the undoped lattice the gap widens in r²SCAN, TASK and LAK. Against the rigid bands', the optical mass changes by no more than 8% in r²SCAN, TASK and LAK."}, "run_times": ["PBEsol relaxation of a doped cell in VASP, 8 runs (60 atoms): 271 to 610 s each on 8 vCPUs (AMD EPYC).", "r²SCAN relaxation of a doped cell in VASP, 4 runs (60 to 150 atoms): 2,003 to 9,908 s each on 32 vCPUs (AMD EPYC, Intel Xeon).", "r²SCAN bands of the doped cell in VASP (150 atoms): 3,839 s on 32 vCPUs (AMD EPYC).", "r²SCAN bands of the undoped cell in VASP (150 atoms): 3,555 s on 32 vCPUs (AMD EPYC).", "r²SCAN bands of the undoped cell with carriers in a uniform background in VASP (150 atoms): 3,243 s on 32 vCPUs (AMD EPYC).", "TASK bands of the doped cell in VASP (150 atoms): 4,324 s on 32 vCPUs (Intel Xeon).", "TASK bands of the undoped cell in VASP (150 atoms): 3,076 s on 32 vCPUs (Intel Xeon).", "TASK bands of the undoped cell with carriers in a uniform background in VASP (150 atoms): 4,415 s on 32 vCPUs (AMD EPYC).", "LAK bands of the doped cell in VASP (150 atoms): 3,515 s on 32 vCPUs (AMD EPYC).", "LAK bands of the undoped cell in VASP (150 atoms): 3,774 s on 32 vCPUs (AMD EPYC).", "LAK bands of the undoped cell with carriers in a uniform background in VASP (150 atoms): 4,070 s on 32 vCPUs (AMD EPYC).", "r²SCAN stress of the doped cell in VASP (150 atoms): 4,963 s on 32 vCPUs (AMD EPYC).", "r²SCAN stress of the undoped cell in VASP (150 atoms): 4,655 s on 32 vCPUs (AMD EPYC)."]}